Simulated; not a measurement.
{"fragment": "CH2CHCH(CH2)O", "formula": "C4H6O", "face": "Rh(100)", "about": "Part of a network of reactions for the thermal atomic layer deposition of Rh on itself. The slab was cut from the crystal at rev-vdW-DF2's lattice (a = 3.811 Å), and is 7.6 Å thick, with its lowest 60% of atoms held. In rev-vdW-DF2 its surface energy is 14% above that of the lowest face that was tried, (111). In rev-vdW-DF2's tests of this slab with Cl, CO and an adatom, a finer k-mesh than the energies' moved an energy of adsorption by up to 0.01 eV (0.6%), a wider cell (where the site was the same) by 0.007 eV (0.4%), and more held layers by 0.02 eV (1.1%), where the percentages are of those energies' mean size.", "method": "Plane-wave PAW DFT. rev-vdW-DF2 made the structures and vibrations, from starts that learned potentials proposed, and r²SCAN+rVV10, optB88-vdW and RPBE are single points on those structures. optB88-vdW is close kin to rev-vdW-DF2, so their agreement shows little, and RPBE has no dispersion, so it binds large fragments too weakly. A star marks what is adsorbed. Each fragment is alone in its cell on a clean face, where a film that grows is crowded and rough. Energies are electronic, with no zero-point energy unless they say so. The slab is Rh80, with its lowest 48 atoms held, in a cell of 1.16 nm² by 25 Å, with a dipole correction. Its k-mesh is 2×2 shifted for structures and 3×3 for energies, which are extrapolated from a Gaussian smearing of 0.2 eV. Each energy had a search for lower electronic states. rev-vdW-DF2's also tested for a magnet, and the other methods have spin only where it found one. Free molecules and solids were relaxed in rev-vdW-DF2 too, in cells and meshes of their own, and each method has one cutoff for them and the slab. Atoms count as bonded within 1.22 times the sum of their covalent radii plus 0.1 Å, and hollows of different stacking aren't told apart. Wavenumbers are with the slab held still, so by the reduced mass the stretch of a bond to one of its atoms is too low, by up to about half where that atom is much the lighter.", "search": "The learned potential PET-MAD relaxed 112 starts, which were made by docking it at random sites. It then tried 96 changes to the lowest. Another learned potential relaxed 144 more starts. DFT relaxed 5 of the proposed structures.", "known_errors": ["Against 9 binding energies of H, O and small molecules on Ru, Rh and Ir, derived from measurements, the mean absolute error was 0.33 eV (29% of the mean size) in rev-vdW-DF2, 0.49 (43%) in r²SCAN+rVV10, 0.33 (29%) in optB88-vdW and 0.29 (25%) in RPBE. In rev-vdW-DF2, all of them were too strong. RPBE's error is mostly that of NH₃ and two alkanes, which it binds too weakly or not at all. In rev-vdW-DF2, 7 differences between them of over 0.2 eV (0.61 on average) were 25% off, and 100% had the right sign. So rev-vdW-DF2 missed our pass mark (0.2 eV and 25%, with differences under 50% off and 85% right in sign). Trends between faces are barely tested. No measured case had a halogen, a precursor or a large ligand, or was on Mo or a compound.", "A random 75 early fragments were searched again, about three times as hard and from another seed. In rev-vdW-DF2 that found a state over 0.1 eV lower (3% of a mean formation energy) in 6 of them, by at most 0.8 eV. The larger ones among them had had about 50 to 65 starts on PET-MAD, where later ones have 112."], "first_starts_that_became_something_else_on_PET-MAD": {"CH2CHC(CH2)O* + H*": 17, "cyclo[CH(CHCH2)CH2O]*": 8, "CH2CHO* + CH2CH*": 5, "CH2CHCH2CHO*": 2, "others": 7}, "formation_energy_eV": {"reaction": "4 CH4(g) + H2O(g) → CH2CHCH(CH2)O* + 6 H2(g)", "rev-vdW-DF2": 3.06, "r²SCAN+rVV10": 3.23, "optB88-vdW": 3.02, "RPBE": 5.13, "range": "2.11 eV, 58% of their mean size (0.21 eV without RPBE)", "signs": "agree"}, "in_rev-vdW-DF2": {"bonded": "C to 1 Rh (×3); O to 2 Rh", "bonds_to_the_slab_Å": {"C1–Rh(s)": [2.19], "C4–Rh(s)": [2.15], "C8–Rh(s)": [2.09], "O11–Rh(s)": [2.07, 2.1]}, "own_bonds_Å": {"C1–C4": 1.42, "C4–C6": 1.51, "C6–C8": 1.52, "C6–O11": 1.46}, "bader_charge_e": -0.6, "bader_charges_e": {"C1": -0.12, "C4": -0.09, "C6": 0.46, "C8": -0.14, "O11": -0.91}, "work_function_eV": {"clean": 5.37, "with_it": 4.81}, "d_band_centre_of_the_bonded_atoms_when_clean_eV": -1.69, "largest_move_of_a_slab_atom_Å": 0.16, "wavenumbers_cm-1": "95 123 185 319 321 343 410 424 462 512 627 650 723 796 843 880 913 960 1019 1066 1102 1191 1223 1267 1348 1389 1450 2819 2933 2987 3014 3016 3098", "poses_and_their_eV_above_it_on_the_structures_mesh": [["C to 1 Rh (×3); O to 2 Rh", 0.0], ["C to 1 Rh (×3); O to 2 Rh", 0.12], ["C to 1 Rh (×3); O to 2 Rh", 0.31], ["C to 1 Rh (×2); C to 2 Rh; O to 1 Rh", 0.38], ["C to 1 Rh (×3); O to 1 Rh", 0.38]], "structure_Å": "C1 0.00 0.00 2.20; H2 -0.97 0.42 2.47; H3 0.85 0.65 2.42; C4 0.15 -1.41 2.19; H5 -0.72 -2.02 2.44; C6 1.46 -2.13 2.40; H7 1.52 -2.47 3.45; C8 2.69 -1.29 2.07; H9 2.68 -0.33 2.60; H10 3.61 -1.83 2.35; O11 1.44 -3.36 1.62; Rh(s) 0.03 -0.75 0.15; Rh(s) 2.77 -0.80 0.05; Rh(s) 0.02 -3.50 0.08; Rh(s) 2.81 -3.49 0.07"}, "run_times": ["a search for a fragment's poses with the learned potential PET-MAD (91 atoms): 711 s on 16 vCPUs (AMD EPYC).", "relaxations with a learned potential, and not DFT (91 atoms): 28 s on one shared H100.", "rev-vdW-DF2 relaxation of a slab, 6 runs (80 to 91 atoms): 67 to 774 s each on 16 vCPUs (AMD EPYC, Intel Xeon).", "rev-vdW-DF2 single point on a slab, with a search for lower electronic states, 3 runs (80 to 91 atoms): 36 to 509 s each on 16 vCPUs (AMD EPYC).", "r²SCAN+rVV10 single point on a slab, with a search for lower electronic states, 2 runs (80 to 91 atoms): 157 to 228 s each on 16 vCPUs (AMD EPYC).", "optB88-vdW single point on a slab, with a search for lower electronic states, 2 runs (80 to 91 atoms): 88 to 129 s each on 16 vCPUs (AMD EPYC, Intel Xeon).", "RPBE single point on a slab, with a search for lower electronic states, 2 runs (80 to 91 atoms): 134 to 153 s each on 16 vCPUs (Intel Xeon).", "rev-vdW-DF2 force constants of an adsorbate by finite differences in the DFT code, 2 runs (91 atoms): 843 to 1,438 s each on 16 vCPUs (AMD EPYC, Intel Xeon)."]}